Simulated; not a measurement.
{"formula": "CuFe2(AsO4)2(OH)2", "space_group": "P-1", "property": "magnetic ground state among collinear orders", "method": {"name": "r²SCAN+U (U = 3 eV on Cu and 2.5 eV on Fe)", "program": "dft", "known_error": "On oxides and halides with a U in our tests, it told rightly whether a magnet has a net moment or is an antiferromagnet in 158 of 184, missed measured ordered moments by 0.3 μB on average, and gave an order to 10 of 11 that really have none. Its competing phases and elements may have used one too. Put on one zero, their energies agreed within 0.13 meV per atom in nine of ten, but about one magnetic run in fifty ended in another state."}, "notes": ["The moments are spins alone, and a site's is that within a sphere whose radius is about 0.4 of its atom's shortest bond.", "A label such as O1 counts that element's sites, in the structure's order.", "In our tests on ten oxides and oxychlorides of divalent Cu, the gap in r²SCAN with a U missed measured ones by 0.4 eV on average, and was from 1.0 too narrow to 0.4 too wide.", "Where Cu is beyond divalent, the gap and the moments can be false: r²SCAN with a U gave both to LaCuO₃, whose films are paramagnetic metals (Wang et al., arXiv:2504.07369, 2025)."], "caution": "Some of these results are doubtful; see the notes after them.", "structure": {"cell": {"a": 5.134, "b": 5.291, "c": 7.56, "alpha": 102.61, "beta": 104.19, "gamma": 102.41}, "sites": [["Cu", "1a", 0, 0, 0], ["Fe", "2i", 0.2261, 0.5926, 0.224], ["H", "2i", 0.267, 0.3398, 0.8747], ["As", "2i", 0.3182, 0.7925, 0.6908], ["O", "2i", 0.0315, 0.7607, 0.7713], ["O", "2i", 0.123, 0.3343, 0.9382], ["O", "2i", 0.2088, 0.7897, 0.4629], ["O", "2i", 0.4396, 0.5264, 0.7138], ["O", "2i", 0.4429, 0.9143, 0.1709]], "relaxed_in": "r²SCAN+U (U = 3 eV on Cu and 2.5 eV on Fe)", "starting_structure": "a measured one from the Crystallography Open Database"}, "values": {"magnetic_order": "antiferromagnetic", "kind_of_order_is_decided_in_this_method": true, "net_moment_μB_per_formula_unit": 0.0, "site_moments_μB": {"Cu": [0.73, -0.73], "Fe": [3.96, -3.96], "O1": [0.11, -0.11], "O3": [0.1, -0.1], "O4": [0.08, -0.08], "O5": [0.08, -0.08]}, "list_of_orders": [{"order": "the ground state's order (spins opposed in none of the Cu–Fe pairs at 3.04 Å, all at 3.24 Å, all of the Fe–Fe pairs at 4.84 Å and all of the Cu–Fe pairs at 4.95 Å)", "energy_meV_per_magnetic_atom": -18.4}, {"order": "spins opposed in none of the Cu–Fe pairs at 3.04 Å, all at 3.24 Å, none of the Fe–Fe pairs at 4.84 Å and none of the Cu–Fe pairs at 4.95 Å", "energy_meV_per_magnetic_atom": -17.3}, {"order": "spins opposed in half of the Cu–Fe pairs at 3.04 Å, half at 3.24 Å, none of the Fe–Fe pairs at 4.84 Å and half of the Cu–Fe pairs at 4.95 Å", "energy_meV_per_magnetic_atom": -14.1}, {"order": "spins opposed in all of the Cu–Fe pairs at 3.04 Å, none at 3.24 Å, all of the Fe–Fe pairs at 4.84 Å and none of the Cu–Fe pairs at 4.95 Å", "energy_meV_per_magnetic_atom": -13.9}, {"order": "Cu opposed to Fe (spins opposed in all of the Cu–Fe pairs at 3.04 Å, all at 3.24 Å, none of the Fe–Fe pairs at 4.84 Å and all of the Cu–Fe pairs at 4.95 Å)", "energy_meV_per_magnetic_atom": -5.1}, {"order": "parallel spins", "energy_meV_per_magnetic_atom": 0}]}, "ground_state": {"method": "r²SCAN+U", "program": "dft", "energy_above_hull_meV_per_atom": 0}, "notes_on_the_results": {"notes": ["By their coarse meshes of k-points, the list's energies can be several meV off.", "Learned potentials relaxed some other structures of this formula and put them higher, and DFT didn't calculate them, so one may still be lower.", "Spins are parallel out to 3.03 Å, and opposed in all of the Cu–Fe pairs at 3.25 Å and in all of the Fe–Fe pairs at 3.40 Å. The spins form alternating (010) layers, 0.9 to 2.0 Å apart.", "This is the lowest state found from 25 collinear starts. The list's distances and energies, per Cu or Fe atom, are from rougher runs with fewer k-points, on the structure relaxed from parallel spins. With the two compared states relaxed and with the full k-points, this state lies 19.2 meV per Cu or Fe atom below parallel spins. The list leaves out further states, from −13.4 up.", "The electrons with a U may settle in several states, and this is the lowest that a search found in this cell."]}}